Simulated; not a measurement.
{"formula": "La3RuIn3Ge2", "space_group": "P-62m", "property": "Bader charges", "method": {"name": "r²SCAN, with Bader's analysis of the density", "program": "our DFT code", "known_error": "In our tests on over 100 crystals, our DFT code's and VASP's mean charges of an element differed by 0.01 e in the median, and by about 0.3 e at most, in perchlorates, where our DFT code's match a calculation with all the electrons."}, "notes": ["A Bader charge is not an oxidation state: in a salt it's usually smaller, and in an alloy it also counts how the atoms share the space.", "Our own script averages the atoms' charges, and gives any maximum of the density on a bond between two like atoms of a non-metal or metalloid to those atoms.", "Electrons between the atoms, as in an electride, count as an atom's unless the density has a maximum there."], "values": {"mean_charges_e": {"La": 1.39, "Ru": -1.15, "In": -0.07, "Ge": -1.4}, "mean_basin_volumes_Å3": {"La": 23.5, "Ru": 23.7, "In": 23.5, "Ge": 28.9}}, "structure": {"cell": {"a": 7.514, "c": 4.545}, "sites": [["La", "3f", 0.4008, 0, 0], ["Ru", "1a", 0, 0, 0], ["In", "3g", 0.7655, 0, 0.5], ["Ge", "2d", "1/3", "2/3", 0.5]], "relaxed_in": "r²SCAN", "starting_structure": "a calculated one from the Alexandria database"}, "ground_state": {"method": "r²SCAN", "program": "our DFT code", "energy_above_hull_meV_per_atom": 6, "magnetic_order": "none"}, "run_times": {"this_property": ["Our DFT code, r²SCAN single point with Bader charges (9 atoms, 539 k-points): 40 s on 4 vCPUs (AMD EPYC)."]}}